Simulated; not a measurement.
{"material": "amorphous SiO₂/largely crystalline HfO₂ with an oxide layer of 50% Sn and 50% Te", "family": "dipole layers between amorphous silica and largely crystalline hafnia", "design": {"dopant": "Sn", "codopant": "Te", "share": 50}, "added_cations_1e14_per_cm2": {"Sn": 3.63, "Te": 3.63}, "method": "Learned potentials made this structure. NEP89 quenched the two films, and PET-MAD relaxed them, and then, with every mass set to 25 u, melted the middle of the stack at 5000 K, held it at 3200 K for 4.5 ps, cooled it to 1400 K in 9 ps and then to 100 K, and relaxed it. r²SCAN at 500 eV (PAW, Γ point, dipole correction) then relaxed it for up to 12 steps, towards 0.12 eV/Å. Atoms tagged 0 stayed where the potentials put them, and those tagged 2 moved as one body. The undoped stacks' and crystalline oxides' values were calculated beforehand in the DFT code, with the same PAW files. A threshold shift is the vacuum step of a blank, which is the same stack with a layer of HfO₂, less this stack's.", "check_against_measurements": "This method missed its check: for six elements, differences between mean shifts were 0.32 V off, where 0.25 was allowed and predicting no change gives 0.44. That supports a large change's direction, and not its size. The other quantities are unchecked. No measured shift was compared for Sn. No measured shift was compared for Te.", "limits": "There is no silicon channel, gate metal or fixed charge, and the layer was put at the interface by hand. The potentials have no explicit long-range electrostatics. PET-MAD's energies favour large dipoles more than r²SCAN's do, so it probably exaggerates differences between layers. The slab's free faces can set its gap. The melt's height is fixed by an assumed volume for each oxide, which the added thickness mostly repeats.", "note": "This is one small glass. Its step scatters from glass to glass by 0.6 to 1.2 V, depending on the layer, so only the mean of many is a prediction. A state's shares are as the DFT code divides it among the atoms, and another division would give other shares.", "zero_of_the_shifts": "The blank only adds HfO₂ to HfO₂, which should shift nothing, yet its vacuum step lies 0.26 ± 0.05 V from that of the stack with no layer, for an unknown cause. So the zero of these shifts is unsure by about that much, and those from the blank were mostly more negative than the measured ones.", "threshold_shift_of_all_cells_V": {"mean": -0.39, "standard_error": 0.078, "cells": 126, "mean_from_the_stack_with_no_layer": -0.134}, "r2SCAN": {"vacuum_step_hafnia_less_silica_eV": -0.493, "slab_gap_eV": 2.667, "highest_filled_state_shares": {"O": 0.74, "Si": 0.0, "Hf": 0.02, "Sn": 0.01, "Te": 0.22}, "lowest_empty_state_shares": {"O": 0.47, "Si": 0.0, "Hf": 0.03, "Sn": 0.05, "Te": 0.45}, "threshold_shift_V": -0.534, "largest_force_left_eV_per_angstrom": 0.255, "dopants": {"Sn": {"effective_coordination_number": 5.46, "oxygen_bond_angstrom": 2.075, "share_of_its_oxygens_on_Si": 0.11, "share_of_its_oxygens_on_Hf": 0.5}, "Te": {"effective_coordination_number": 3.12, "oxygen_bond_angstrom": 1.912, "share_of_its_oxygens_on_Si": 0.0, "share_of_its_oxygens_on_Hf": 0.62}}, "Si_O_Si_bridges": 47, "oxygens_on_one_Si": 2, "O_O_bonds": 0}, "structure_from_the_learned_potentials": {"cell_angstrom": [10.5, 10.5, 30.0], "elements": "O Si O Si O O O O O O Si O Si O O O O Si O Si O O O Si O O Si O O O O Si Si Si O O Si O Si O O O O O O O Si Si Si O Si O Si Si O Si O O O O Si O Si Si O O O O O O Si O O Hf O O O O O O O Hf O O Hf O O Hf Hf Hf Hf O O O O O Hf O O O O O Hf O Hf Hf Hf O Hf O Hf Hf O O O Hf O Hf Hf O O O O Hf O O O O O O Hf O O Hf O O Hf O O Hf Hf O O O Sn O Te Sn O O Te O O Sn Te O Sn O O O O O Te O O O O O", "tags": "100011000101101101011011100110011111000111001110001001111000010000000100112112122211122211122211212112212121122112112112212212222112221121122211111111111111111111111111", "positions_angstrom": [[1.174, 2.724, 10.729], [8.499, 0.38, 6.581], [6.005, 5.307, 8.173], [9.253, 5.872, 7.116], [7.212, 2.237, 12.137], [7.01, 3.88, 10.083], [2.183, 1.842, 8.361], [8.112, 10.235, 8.024], [0.698, 2.908, 6.441], [6.108, 9.054, 9.469], [9.8, 2.844, 7.288], [2.845, 8.268, 9.986], [0.977, 1.708, 9.476], [5.594, 0.103, 7.554], [1.052, 2.538, 13.575], [9.049, 0.571, 11.307], [1.512, 9.627, 8.03], [6.34, 8.607, 11.002], [10.091, 1.973, 8.625], [8.933, 7.314, 9.933], [4.403, 3.898, 9.955], [7.318, 10.379, 5.568], [6.808, 1.029, 9.867], [4.182, 4.483, 11.452], [6.613, 8.768, 17.696], [7.854, 5.862, 6.283], [1.434, 7.113, 6.266], [0.252, 9.406, 12.428], [6.804, 9.911, 11.875], [1.994, 0.681, 6.001], [9.397, 4.352, 7.654], [0.788, 8.024, 13.093], [10.21, 9.985, 11.013], [1.459, 3.332, 12.202], [10.098, 6.882, 12.96], [4.927, 8.11, 11.648], [5.011, 2.874, 6.366], [5.503, 6.865, 6.065], [4.252, 7.87, 6.073], [7.511, 7.463, 10.788], [2.282, 7.75, 12.471], [0.875, 0.276, 10.232], [9.069, 6.907, 8.379], [4.816, 9.271, 5.357], [9.699, 8.724, 10.135], [3.631, 5.972, 11.203], [7.074, 3.818, 11.716], [2.5, 8.381, 8.422], [2.096, 2.129, 6.757], [8.59, 2.023, 6.558], [3.415, 7.552, 11.32], [5.71, 4.23, 5.784], [5.738, 3.947, 9.049], [9.713, 5.544, 12.09], [8.318, 4.701, 12.346], [7.455, 0.83, 11.355], [3.047, 3.672, 12.258], [1.685, 7.072, 7.886], [0.053, 6.23, 6.148], [9.991, 10.393, 6.274], [1.025, 9.971, 6.5], [5.628, 4.417, 12.231], [6.66, 10.376, 8.736], [6.28, 5.552, 6.572], [3.852, 8.416, 7.54], [5.303, 1.534, 5.484], [3.381, 3.003, 6.332], [5.571, 2.79, 7.91], [1.128, 8.597, 5.671], [0.501, 4.63, 12.338], [5.718, 0.02, 5.931], [2.946, 6.941, 5.58], [5.929, 1.544, 15.926], [8.036, 5.904, 16.96], [6.463, 9.091, 22.823], [5.499, 8.889, 14.785], [1.451, 3.609, 16.881], [6.461, 3.845, 22.824], [9.592, 5.106, 15.613], [8.214, 3.518, 24.635], [8.213, 8.77, 24.636], [4.711, 4.959, 23.118], [1.45, 6.434, 17.523], [3.002, 9.959, 19.296], [9.862, 1.38, 20.535], [9.962, 9.093, 22.819], [1.22, 1.076, 24.582], [8.212, 10.208, 23.109], [10.17, 6.31, 20.318], [2.994, 1.055, 20.572], [8.148, 3.981, 19.379], [9.965, 1.118, 22.628], [4.714, 1.076, 24.582], [2.959, 3.846, 22.825], [6.664, 6.426, 15.619], [1.078, 10.405, 21.024], [4.713, 10.206, 23.11], [4.814, 10.354, 20.997], [1.21, 3.516, 24.643], [3.873, 7.039, 16.208], [1.454, 9.036, 17.289], [6.462, 6.369, 22.633], [2.962, 7.622, 24.214], [8.401, 10.489, 20.841], [2.961, 2.37, 24.21], [0.75, 2.058, 17.884], [9.962, 2.372, 24.21], [3.376, 4.9, 18.685], [5.038, 9.268, 19.198], [1.208, 8.77, 24.637], [1.212, 4.957, 23.117], [1.096, 9.147, 19.337], [1.523, 7.414, 20.202], [2.964, 1.123, 22.622], [6.815, 8.382, 20.146], [3.007, 5.912, 20.295], [4.708, 3.516, 24.638], [6.255, 6.488, 20.435], [8.162, 9.485, 19.028], [9.965, 3.842, 22.824], [8.205, 1.08, 24.58], [9.482, 5.432, 18.627], [1.218, 6.329, 24.586], [1.211, 10.209, 23.109], [1.169, 5.05, 20.945], [2.967, 6.372, 22.63], [2.96, 9.097, 22.828], [9.962, 6.368, 22.633], [8.214, 6.328, 24.588], [6.454, 0.375, 19.046], [6.262, 1.644, 20.576], [6.46, 1.119, 22.624], [4.713, 8.766, 24.636], [6.463, 7.62, 24.215], [8.211, 2.588, 20.92], [10.214, 0.176, 18.817], [9.962, 7.625, 24.212], [10.01, 1.955, 15.967], [4.77, 5.213, 21.056], [6.46, 2.371, 24.208], [8.214, 4.958, 23.115], [4.712, 6.326, 24.592], [7.297, 3.875, 16.945], [8.237, 5.401, 20.942], [6.384, 10.098, 16.178], [4.428, 9.898, 17.189], [9.468, 0.084, 15.619], [0.471, 3.713, 15.111], [4.531, 4.272, 15.986], [8.313, 0.04, 17.122], [5.553, 3.039, 17.137], [6.928, 5.832, 18.69], [1.454, 2.111, 19.737], [2.888, 5.236, 16.805], [2.766, 9.875, 16.239], [1.693, 5.382, 15.004], [0.368, 6.801, 15.958], [9.691, 6.046, 10.574], [7.897, 10.461, 14.628], [4.405, 2.354, 20.537], [9.662, 8.17, 19.566], [0.935, 8.244, 14.678], [5.116, 7.028, 14.794], [4.44, 7.418, 19.782], [9.579, 2.661, 18.829], [2.211, 1.054, 16.848], [9.151, 7.565, 16.592], [6.39, 3.157, 19.243]]}, "structure_after_r2SCAN": {"cell_angstrom": [10.5, 10.5, 30.0], "elements": "O Si O Si O O O O O O Si O Si O O O O Si O Si O O O Si O O Si O O O O Si Si Si O O Si O Si O O O O O O O Si Si Si O Si O Si Si O Si O O O O Si O Si Si O O O O O O Si O O Hf O O O O O O O Hf O O Hf O O Hf Hf Hf Hf O O O O O Hf O O O O O Hf O Hf Hf Hf O Hf O Hf Hf O O O Hf O Hf Hf O O O O Hf O O O O O O Hf O O Hf O O Hf O O Hf Hf O O O Sn O Te Sn O O Te O O Sn Te O Sn O O O O O Te O O O O O", "tags": "100011000101101101011011100110011111000111001110001001111000010000000100112112122211122211122211212112212121122112112112212212222112221121122211111111111111111111111111", "positions_angstrom": [[1.191, 2.726, 10.68], [8.499, 0.38, 6.581], [6.005, 5.307, 8.173], [9.253, 5.872, 7.116], [7.237, 2.209, 12.127], [7.019, 3.858, 10.067], [2.183, 1.842, 8.361], [8.112, 10.235, 8.024], [0.698, 2.908, 6.441], [6.12, 9.049, 9.468], [9.8, 2.844, 7.288], [2.849, 8.263, 9.982], [0.976, 1.679, 9.47], [5.594, 0.103, 7.554], [1.155, 2.467, 13.484], [9.079, 0.514, 11.328], [1.512, 9.627, 8.03], [6.349, 8.597, 11.002], [10.091, 1.973, 8.625], [8.948, 7.277, 9.948], [4.408, 3.871, 9.941], [7.318, 10.379, 5.568], [6.838, 1.015, 9.873], [4.215, 4.478, 11.431], [7.302, 8.151, 17.304], [7.854, 5.862, 6.283], [1.434, 7.113, 6.266], [0.317, 9.346, 12.47], [6.812, 9.896, 11.874], [1.994, 0.681, 6.001], [9.397, 4.352, 7.654], [0.819, 7.919, 13.112], [10.25, 9.933, 11.056], [1.504, 3.315, 12.143], [10.093, 6.847, 12.908], [4.93, 8.113, 11.641], [5.011, 2.874, 6.366], [5.503, 6.865, 6.065], [4.252, 7.87, 6.073], [7.52, 7.45, 10.786], [2.298, 7.672, 12.451], [0.885, 0.257, 10.251], [9.069, 6.907, 8.379], [4.816, 9.271, 5.357], [9.752, 8.665, 10.179], [3.686, 5.963, 11.142], [7.101, 3.783, 11.701], [2.5, 8.381, 8.422], [2.096, 2.129, 6.757], [8.59, 2.023, 6.558], [3.435, 7.532, 11.307], [5.71, 4.23, 5.784], [5.738, 3.947, 9.049], [9.74, 5.488, 12.076], [8.348, 4.649, 12.33], [7.487, 0.798, 11.362], [3.084, 3.666, 12.221], [1.685, 7.072, 7.886], [0.053, 6.23, 6.148], [9.991, 10.393, 6.274], [1.025, 9.971, 6.5], [5.659, 4.397, 12.2], [6.66, 10.376, 8.736], [6.28, 5.552, 6.572], [3.852, 8.416, 7.54], [5.303, 1.534, 5.484], [3.381, 3.003, 6.332], [5.571, 2.79, 7.91], [1.128, 8.597, 5.671], [0.56, 4.615, 12.307], [5.718, 0.02, 5.931], [2.946, 6.941, 5.58], [6.451, 1.211, 15.959], [8.592, 5.516, 16.887], [7.366, 8.471, 22.591], [6.185, 8.537, 14.63], [2.274, 3.101, 16.617], [7.363, 3.224, 22.592], [10.176, 5.008, 15.599], [9.116, 2.898, 24.403], [9.116, 8.149, 24.404], [5.614, 4.338, 22.886], [2.047, 5.823, 17.634], [3.888, 9.304, 19.114], [10.69, 0.702, 20.311], [10.864, 8.472, 22.588], [2.122, 0.456, 24.351], [9.114, 9.587, 22.878], [11.069, 5.729, 20.091], [3.993, 0.457, 20.324], [9.045, 3.357, 19.215], [10.868, 0.497, 22.397], [5.616, 0.456, 24.35], [3.862, 3.225, 22.593], [7.412, 6.142, 15.394], [1.963, 9.895, 20.782], [5.616, 9.586, 22.879], [5.775, 9.705, 20.734], [2.113, 2.896, 24.411], [4.554, 6.754, 16.132], [2.299, 8.297, 17.086], [7.365, 5.748, 22.401], [3.864, 7.002, 23.983], [9.215, 9.888, 20.515], [3.864, 1.749, 23.978], [1.633, 1.489, 17.641], [10.865, 1.751, 23.979], [4.209, 4.447, 18.468], [5.894, 8.609, 18.905], [2.11, 8.149, 24.405], [2.115, 4.336, 22.886], [1.98, 8.563, 19.198], [2.432, 6.892, 20.153], [3.867, 0.502, 22.391], [7.777, 7.672, 19.727], [3.877, 5.365, 20.139], [5.61, 2.896, 24.407], [7.123, 5.876, 20.29], [9.076, 8.725, 18.55], [10.868, 3.221, 22.592], [9.108, 0.459, 24.348], [10.172, 4.896, 18.435], [2.121, 5.708, 24.355], [2.113, 9.588, 22.878], [2.054, 4.45, 20.708], [3.869, 5.752, 22.398], [3.863, 8.476, 22.596], [10.864, 5.748, 22.401], [9.116, 5.708, 24.356], [7.34, -0.395, 18.696], [7.27, 0.874, 20.25], [7.363, 0.498, 22.392], [5.616, 8.145, 24.404], [7.366, 7.0, 23.983], [9.052, 1.971, 20.739], [11.096, -0.398, 18.536], [10.865, 7.004, 23.98], [10.487, 1.837, 15.948], [5.642, 4.575, 20.836], [7.363, 1.75, 23.976], [9.117, 4.338, 22.883], [5.615, 5.705, 24.36], [7.934, 3.584, 16.435], [9.113, 4.799, 20.752], [7.048, 9.78, 16.056], [5.091, 9.492, 16.97], [10.016, 0.091, 15.201], [0.976, 3.559, 15.156], [5.183, 4.037, 15.731], [9.091, -0.45, 16.77], [6.29, 2.808, 17.006], [7.58, 4.988, 18.575], [2.638, 1.489, 19.284], [3.566, 4.844, 16.659], [3.517, 9.186, 15.941], [2.236, 5.218, 15.021], [1.009, 6.62, 16.17], [9.683, 5.978, 10.55], [8.342, 10.494, 14.404], [5.465, 1.696, 20.191], [10.606, 7.623, 19.506], [1.03, 8.031, 14.706], [5.799, 6.672, 14.69], [5.34, 6.831, 19.668], [10.636, 2.172, 18.803], [2.675, 0.314, 16.321], [9.776, 7.278, 16.998], [7.577, 2.176, 18.645]]}, "run_times": ["melt and quench of 2 cells with the learned potential PET-MAD, 64 runs (168 atoms): 2,907 to 5,144 s each on 4 vCPUs (AMD EPYC).", "r²SCAN relaxation, 128 runs (168 atoms): 144 to 926 s each on 16 vCPUs (AMD EPYC, Intel Xeon).", "HSE06 single point, 4 runs (168 atoms): 432 to 620 s each on 16 vCPUs (AMD EPYC)."]}